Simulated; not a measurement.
{"formula": "Sr2ScVO6", "space_group": "Fm-3m", "property": "infrared spectrum", "method": {"name": "r²SCAN, from the harmonic vibrations at Γ and the Born charges", "program": "dft", "known_error": "In our tests of r²SCAN on 200 measured infrared and Raman lines of 41 crystals, half of the frequencies were within 1.6% and nine in ten within 7%, soft ones worst, but no intensity was compared with a measurement."}, "notes": ["By symmetry, the optical modes are A1g + Eg + 2T2g, seen in Raman spectra alone; 4T1u, seen in infrared spectra alone; and T1g + T2u, seen in neither.", "Only a few kinds of bond are examined in naming a mode's motion, so it may also stretch others.", "The lines are at their harmonic, transverse frequencies, and a negative one is imaginary. Stability away from Γ wasn't calculated. Intensities are areas, averaged over directions and for a mole of the formula as it's written. A relative one has the largest as 100, and is null where symmetry forbids the line. Only the main shares of the kinetic energy are given.", "The remaining notes are on the crystal's structure and ground state.", "The gap in r²SCAN is typically 20 to 30% too narrow, by our tests."], "caution": "Some of these results are doubtful; see the notes after them.", "values": {"infrared_active_lines": 4, "strongest_line_cm-1": null, "as_calculated_for_the_unstable_structure": {"strongest_line_cm-1": 89, "its_intensity_km_per_mol": 10133, "total_intensity_km_per_mol": 19239, "highest_polar_longitudinal_frequency_cm-1": 763, "lines": [{"frequency_cm-1": -98, "symmetry": "T1g", "relative_intensity": null, "raman_active": false, "kinetic_energy": "O 100%"}, {"frequency_cm-1": 89, "symmetry": "T1u", "relative_intensity": 100, "raman_active": false, "kinetic_energy": "O 70%, Sr 28%"}, {"frequency_cm-1": 126, "symmetry": "T2g", "relative_intensity": null, "raman_active": true, "kinetic_energy": "Sr 99%"}, {"frequency_cm-1": 178, "symmetry": "T1u", "relative_intensity": 49, "raman_active": false, "kinetic_energy": "Sc 37%, V 35%, Sr 24%"}, {"frequency_cm-1": 219, "symmetry": "T2u", "relative_intensity": null, "raman_active": false, "kinetic_energy": "O 100%"}, {"frequency_cm-1": 414, "symmetry": "T1u", "relative_intensity": 3, "raman_active": false, "kinetic_energy": "V 51%, Sc 49%"}, {"frequency_cm-1": 444, "symmetry": "T2g", "relative_intensity": null, "raman_active": true, "kinetic_energy": "O 99%"}, {"frequency_cm-1": 471, "symmetry": "Eg", "relative_intensity": null, "raman_active": true, "kinetic_energy": "O 100%", "motion": "stretches V–O"}, {"frequency_cm-1": 553, "symmetry": "T1u", "relative_intensity": 38, "raman_active": false, "kinetic_energy": "O 100%", "motion": "stretches V–O"}, {"frequency_cm-1": 833, "symmetry": "A1g", "relative_intensity": null, "raman_active": true, "kinetic_energy": "O 100%", "motion": "stretches V–O"}]}}, "structure": {"cell": {"a": 7.877}, "sites": [["Sr", "8c", 0.25, 0.25, 0.25], ["Sc", "4a", 0, 0, 0], ["V", "4b", 0.5, 0.5, 0.5], ["O", "24e", 0.2624, 0, 0]], "relaxed_in": "r²SCAN", "starting_structure": "a calculated one from the Alexandria database"}, "ground_state": {"method": "r²SCAN", "program": "dft", "energy_above_hull_meV_per_atom": 66, "magnetic_order": "none"}, "notes_on_the_results": {"notes": ["No line or strength counts as a value, since the structure is unstable.", "The Born charges, as means over directions and each element's atoms, are 2.53 for Sr, 5.65 for Sc, 7.80 for V and −3.09 for O. A line's dipole needn't follow from the mean Born charges, since their principal values run from −5.34 to −1.96 for O. A flat surface's strongest phonon polariton, at which the permittivity is −1, lies at 722 cm⁻¹, and most of its motion is that of lines of higher frequency than the one at 89 cm⁻¹.", "An imaginary frequency means that in r²SCAN the crystal would distort along that vibration. Moving the atoms along the vibration at 98i cm⁻¹ would lower the space group to I4/m, R-3 or C2/m, or further, depending on how its components are combined."]}, "run_times": {"this_property": ["r²SCAN DFPT Γ-point phonons, permittivity and Born charges with their ground state (10 atoms, 5×5×5 k-mesh, further k-points of its own for the field's response): 9 s on 16 vCPUs (AMD EPYC)."]}}